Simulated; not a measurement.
{"formula": "Sr2PdZn4Si3", "space_group": "P-4m2", "property": "optical response and colour of a metal", "method": {"name": "r²SCAN", "program": "dft", "known_error": "In our tests on 21 metals, its reflectance near 633 nm missed the measured one by 4 percentage points in the median, but by 19 to 28 in copper, TiN and AuAl₂, and in an earlier test by 38 in VN."}, "notes": ["The spectrum is that of independent particles, without local fields or spin–orbit coupling. The free electrons' damping isn't calculated, but taken as 0.1 eV. The transitions between bands are smeared by 0.1 eV, and their lifetimes, which would smooth peaks and dips, are left out.", "A reflectance is a flat surface's at normal incidence, and the colour is that of its mirror reflection in daylight. They and ε are means over polarisations. The film is free-standing and has that mean ε, and the sunlight is AM1.5G. The sphere is far smaller than the wavelength, and a value for a range is a mean over photon energy. The dip is the lowest clear local minimum from 390 to 750 nm, and its place is only rough.", "The lowest plasmon is taken as the first energy at which ε₁ rises through zero with an ε₂ under 2, or under 5 if that zero is sharp. The strongest peak of energy loss can lie far higher. Over 8 eV ε₁ often grazes zero, so the plasmon can be many eV wide, and another zero could have counted. Its energy hasn't been tested against measurement."], "structure": {"cell": {"a": 4.264, "c": 10.477}, "sites": [["Sr", "2g", 0, 0.5, 0.2496], ["Pd", "1a", 0, 0, 0], ["Zn", "1c", 0.5, 0.5, 0.5], ["Zn", "1d", 0, 0, 0.5], ["Zn", "2g", 0, 0.5, 0.8696], ["Si", "1b", 0.5, 0.5, 0], ["Si", "2g", 0, 0.5, 0.6336]], "relaxed_in": "r²SCAN", "starting_structure": "a calculated one from the Alexandria database"}, "values": {"unscreened_plasma_energy_of_free_electrons_eV": 3.88, "least_unscreened_plasma_energy_over_polarisations_eV": 2.69, "polarisation_of_plasmon_and_onset": "across c", "lowest_plasmon_eV": 13.29, "interband_onset_eV": null, "reflectance_percent": {"450 nm": 56, "550 nm": 49, "633 nm": 47, "650 nm": 45}, "permittivity_at_633_nm": {"ε1": 11, "ε2": 19}, "dip_in_reflectance": {"wavelength_nm": 750, "reflectance_percent": 39}, "interband_ε2": {"0.5 eV": 34, "0.75 eV": 17, "1 eV": 20, "1.25 eV": 18, "1.5 eV": 12, "2 eV": 19, "3 eV": 17, "5 eV": 7.4}, "colour_CIELAB": {"L*": 76, "a*": 1, "b*": -6, "C*": 6}, "sunlight_absorbed_by_an_opaque_piece_percent": 47, "daylight_through_a_10_nm_film_percent": 23, "width_of_hyperbolic_range_eV": 0.0, "absorption_of_a_small_sphere_in_water_um2_per_um3": {"400 to 700 nm": 11, "700 to 1350 nm": 7.9}, "mean_interband_ε2_from_800_to_2500_nm": 19}, "ground_state": {"method": "r²SCAN", "program": "dft", "energy_above_hull_meV_per_atom": 70, "magnetic_order": "none"}, "notes_on_the_results": {"notes": ["The free electrons' plasma energy is 3.88 eV (4.4 across c and 2.7 along c). The plasmon is given for light polarised across c, where the crystal conducts best. That polarisation's ε₁ first rises through zero at 1.49 eV, but with an ε₂ of 9.8 that is too damped to count as a plasmon. The lowest zero that is sharp, or has little loss, is the plasmon at 13.29 eV.", "Up to 8 eV, the mean ε₂ of the transitions between bands has a local peak of 23 at 2.7 eV. For light polarised across c, the ε₂ of the transitions between bands is already over 1 at 0.3 eV, the lowest energy that is looked at, so no onset is given. A clear window, in which it stays under 1 just above the plasmon, is looked for only where the plasmon lies under 5 eV.", "At 633 nm, by axis, ε is 12 + 13i across c and 7.4 + 29i along c. Depending on the polarisation, it reflects 42% across c and 57% along c, a contrast of 14 points by the unrounded values.", "Between 0.5 and 5 eV, a small sphere of it in water absorbs with its most prominent peak at 1.48 eV, where its cross-section for each volume is 12 μm² per μm³ and ε is −0.29 + 10i for the polarisation that absorbs most. By 5 eV that cross-section has risen further, to 74. The sphere's plasmon needs ε₁ near −3.5 and a small ε₂.", "From 0.52 eV to 1.48 eV, ε₁ is negative for one polarisation and positive for another, and that is the widest of several such stretches. But to count as hyperbolic it has to be larger in size than ε₂ in both, and no such range is 0.05 eV wide. Within that stretch it comes nearest at 0.76 eV, where ε is −31 + 20i across c and 19 + 20i along c."]}, "run_times": {"this_property": ["r²SCAN single point with independent-particle optics (10 atoms, 294 k-points, 147-point k-mesh for the optics, 121 bands, k·p interpolation between the k-points): 81 s on 4 vCPUs (AMD EPYC)."]}}